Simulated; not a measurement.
{"formula": "SrMgB2O5", "space_group": "P2_1/c", "property": "point defect", "of": {"defect": "Co on Mg's site"}, "method": {"name": "r²SCAN supercell at one k-point, searched from several starting structures in PBEsol, corrected for its size, and set against HSE06's band edges", "program": "VASP 6.6.1, with our DFT code for the band edges and the permittivity, and pydefect 0.10.1 for the correction", "known_error": "Twenty-nine levels of Ti to Cu, nearly all in tetrahedral semiconductors, were 0.2 eV from measured ones on average, but both in gaps of over 3.5 eV were 0.8 too high; formation energies were 0.5 eV off for Schottky and Frenkel pairs, nearly all in halides, and a like calculation of neutral oxygen vacancies was 0.8 eV off."}, "notes": ["Charges from +3 to −3 were calculated, in a supercell of 144 atoms whose images lie 12.4 Å apart. There, at one mean-value k-point, away from Γ, VASP relaxed 42 defect structures with PBEsol, and then, with r²SCAN, the best at each charge that the defect held. A relaxation stops, often at its first step in the second functional, once it is predicted to gain under 4 meV more in the first or 8 meV in the second, and that gain is counted. One that runs out of steps may have up to 50 meV left. The size correction (after Kumagai and Oba) uses a static permittivity of 6.9 to 9.0 by axis.", "Only the nearest neighbours are listed, so longer bonds may be left out.", "The remaining notes are on the crystal's structure and ground state.", "The gap in r²SCAN is typically 20 to 30% too narrow, by our tests."], "caution": "Some of these results are doubtful; see the notes after them.", "structure": {"cell": {"a": 6.466, "b": 5.333, "c": 12.036, "beta": 102.59}, "sites": [["Sr", "4e", 0.1852, 0.1097, 0.1905], ["Mg", "4e", 0.347, 0.5857, 0.3945], ["B", "4e", 0.183, 0.0904, 0.4325], ["B", "4e", 0.3558, 0.6334, 0.1172], ["O", "4e", 0.1281, 0.1817, 0.8845], ["O", "4e", 0.1514, 0.6226, 0.8699], ["O", "4e", 0.2849, 0.082, 0.5493], ["O", "4e", 0.3774, 0.6036, 0.2303], ["O", "4e", 0.3978, 0.6493, 0.5666]], "relaxed_in": "r²SCAN", "starting_structure": "a calculated one from the Materials Project"}, "values": {"stable_charges": null, "transition_levels": null, "formation_energy_with_fermi_level_at_valence_band_top_eV": null, "formation_energy_with_fermi_level_in_mid_gap_eV": null}, "ground_state": {"method": "r²SCAN", "program": "our DFT code", "energy_above_hull_meV_per_atom": 0, "magnetic_order": "none"}, "notes_on_the_results": {"notes": ["The band edges are HSE06's, by our DFT code, 6.6 eV apart. Aligned by the mean electrostatic potential, HSE06's valence-band top lies 0.85 eV below r²SCAN's, and its conduction-band bottom 0.26 eV above r²SCAN's, whose gap is 5.51 eV with the supercell's settings. Unless it is said below, a deep level stays put while those edges move, so its depth changes by that edge's shift.", "The defect's levels aren't settled, since at a charge of +2 and −3 a run didn't finish or didn't settle.", "The study goes on without counting those runs of the defect, so none of the numbers below is settled. That leaves no calculated state at a charge of +2, though one there may be stable. It may lie far lower, so any formation energy below may be far too high, and any charge beyond those that were calculated is a guess. As the Fermi level rises through the gap, the defect's charge goes from +1 to 0, then −1. (+1/0) lies 2.06 eV above the valence-band top and 4.56 eV below the conduction-band bottom. (0/−1) lies 5.24 eV above the valence-band top and 1.38 eV below the conduction-band bottom.", "At a charge of +1, with four unpaired electrons and 79% of the atoms' spin on one Co, it has 5 O at 1.90 to 2.02 Å, where Mg had 5 O at 1.99 to 2.05 Å. At a charge of 0, with three unpaired electrons and 91% of the atoms' spin on one Co, it has 5 O at 2.03 to 2.06 Å, where Mg had 5 O at 1.99 to 2.05 Å. At a charge of −1, with two unpaired electrons and 95% of the atoms' spin on one Co, it has 5 O at 2.07 to 2.21 Å, where Mg had 5 O at 1.99 to 2.05 Å.", "Formation energy, not settled: 0.40 eV with the Fermi level in mid-gap (−1.66 eV at the valence-band top and −0.98 eV at the conduction-band bottom), under the conditions of growth that favour the defect most, with chemical potentials, counted from the elements at 0 K, of 0.00 eV for Co and −3.73 eV for Mg, in equilibrium with elemental Co, solid Mg₂B₂O₅ from the Materials Project, solid SrB₄O₇ from the Materials Project, solid Sr₂Mg(BO₃)₂ from the Materials Project and solid Co₃O₄ from the Materials Project. Where the energy is below zero, the defect would form until it had moved the Fermi level.", "At a charge of +1 the defect can capture an electron from the conduction-band bottom, which frees 4.56 eV. Its luminescence isn't settled, since its levels aren't, so these numbers are only for information. The atoms then move, by 2.4 amu^½ Å in mass-weighted distance, and give 1.11 eV to phonons, so the emission peaks at 3.46 eV. Of that relaxation, 0.39 eV is the correction for the cell's size, mostly for the ions' polarisation beyond it. The motion and its forces are only those within the cell. By the forces that set off that motion, the phonons' mean energy is 93 meV, and so the Huang–Rhys factor is 12. That makes the band 0.76 eV wide at half its height in the cold, and 0.78 eV at 300 K. The two states' parabolas cross 2.7 eV up, which is the classical barrier to capture without light. Any error in HSE06's gap passes into these energies.", "At a charge of −3 at least one starting structure didn't settle, or rearranged the whole cell, and is left out. Where Co has a partly filled d or f shell, its levels are less sure, since r²SCAN misplaces such a shell. At a charge of +3 a state with two unpaired electrons lay lowest in PBEsol, but had some of its charge in a band. So the one that was kept, with no unpaired electrons, may be an excited state, and that charge more stable than it seems.", "These further numbers aren't settled. A state at a charge of +2 isn't counted, since the run of another spin didn't settle. If it is counted, then by r²SCAN's own states, at +3, +2, +1, 0, −1, −2 and −3, (+2/+1) lies 0.32 eV above the valence-band top."]}, "run_times": {"this_property": ["Our DFT code, r²SCAN single point (36 atoms, 24 k-points): 11 s on 4 vCPUs (AMD EPYC).", "Our DFT code, HSE06 single point with band energies (36 atoms, 12 k-points, bands at 2 k-points): 89 s on 16 vCPUs (AMD EPYC).", "Our DFT code, r²SCAN single point with band energies (36 atoms, 60 k-points, bands at 4 k-points): 10 s on 16 vCPUs (AMD EPYC).", "Our DFT code, r²SCAN DFPT Γ-point phonons, permittivity and Born charges with their ground state (36 atoms, 24 k-points, further k-points of its own for the field's response): 1.8 min on 16 vCPUs (AMD EPYC).", "pydefect, finite-size charge corrections, 48 runs: 2 to 6 s each on 4 vCPUs, summing to 2.1 min.", "Its runs, timed or not, include those on the perfect crystal, and any on an element, but not those behind its hull of competing phases."]}}